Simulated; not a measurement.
{"material": "amorphous C₅₂Si₂₄H₁₉O₅ at 2.405 g/cm³", "family": "covalent amorphous films", "design": {"base": "C", "second": "Si", "second_percent": 24, "third": "O", "third_percent": 5, "fourth": "H", "fourth_percent": 19, "packing": 93}, "nominal_atomic_percent": {"C": 52.0, "H": 19.0, "O": 5.0, "Si": 24.0}, "method": "One cell of this glass, which learned potentials quenched from the melt and DFT then relaxed. One cell's values scatter about the glass's. Springs hindered gas molecules from forming while it was hot, and O from bonding to C or H. The density is an input. So fast a quench leaves far more dangling bonds than a real film has, and the composition may really crystallise or unmix. VASP then calculated the cells in r²SCAN+rVV10 at one k-point, without spin. A cell counts as relaxed if no force is over 0.15 eV/Å. A learned potential proposes how the ions follow a strain or a field, and directions in which it slides are pinned. That can leave one cell's modulus a fifth too high. The moduli are Voigt's averages, an upper bound. Neighbours are counted within 0.4 Å of the sum of their covalent radii but not across four-membered rings, and their means are over the atoms other than hydrogen. The mean bond length averages each kind of bond's median, and leaves out bonds to hydrogen. The formation energy is from the elements' crystals and molecules, whose runs had their own cutoff and k-meshes, with no correction. The electrons' responses are plain r²SCAN's. The spectrum is of independent electrons on a finer mesh, with the empty bands raised by HSE06's shift. The index is at 633 nm, from ε∞ in a finite field, with that spectrum's dispersion. A defect's absorption can pull a cell's index below √ε∞.", "check_against_measurements": {"summary": "Against measurements on deposited films, at their measured densities, this method's mean error, and its root-mean-square error in a change, were: Young's modulus 15% high and 31% (9 cases, and 4 with no value); index 31% high and 76% (10 cases, and 7 with no value); dielectric constant κ 4% low and 23% (13 cases, and 1 with no value). Over amorphous materials of all sorts, they were 1% high and 2% for 50 bond lengths, and 1% high and 13% for 53 coordination numbers. The index did no better than predicting no change. No formation energy or thermal conductivity was compared.", "properties": {"Young's modulus": {"bar": "missed, with an error in a change of 31%, against a bar of 22% and 143% for predicting no change", "least_change_taken_as_resolved": "37%"}, "dielectric constant κ": {"bar": "missed, with an error in a change of 23%, against a bar of 15% and 40% for predicting no change", "least_change_taken_as_resolved": "27%"}, "mean bond length": {"bar": "missed, with an error in a change of 2.7% among films, against a bar of 2% and 22% for predicting no change", "least_change_taken_as_resolved": "4%"}, "mean coordination number": {"bar": "missed, with an error in a change of 13% (15% among films), against a bar of 10% and 69% for predicting no change", "least_change_taken_as_resolved": "17%"}}, "failed": {"refractive index": "an error in a change of 76%, against a bar of 3.5% and 18% for predicting no change"}}, "atoms_in_the_cell": {"C": 59, "H": 22, "O": 5, "Si": 27}, "density_g_per_cm3": 2.405, "youngs_modulus_gpa": 173.132, "mean_coordination": 3.626, "mean_bond_length_angstrom": 1.755, "formation_energy_ev_per_atom": 0.13, "pressure_gpa": 3.27, "bulk_modulus_gpa": 115.542, "shear_modulus_gpa": 69.238, "hse06_gap_between_levels_at_gamma_ev": 0.327, "failures": ["It gave no response to a field. Its ε∞ was very uneven or far too large, as a level in the gap can make it, and is left out."], "structure_from_the_learned_potential": {"cubic_cell_side_angstrom": 10.271, "positions_angstrom": {"C": [[0.767, 2.426, 4.279], [3.5, 1.636, 3.931], [2.781, 0.806, 0.586], [3.765, 9.808, 6.225], [2.055, 3.19, 0.832], [8.511, 0.146, 2.068], [3.117, 4.464, 4.218], [9.166, 2.678, 6.23], [5.155, 1.074, 8.609], [4.419, 2.058, 9.524], [1.314, 9.918, 3.658], [2.83, 2.572, 6.699], [6.86, 4.181, 4.142], [4.238, 6.568, 2.523], [10.049, 1.64, 7.007], [6.22, 8.585, 10.081], [4.547, 8.904, 3.181], [8.234, 9.344, 3.001], [0.08, 5.473, 8.128], [5.846, 4.102, 10.034], [5.956, 8.559, 3.683], [4.202, 0.69, 1.139], [1.892, 2.844, 9.508], [3.471, 3.914, 0.87], [7.757, 4.839, 5.21], [2.915, 1.669, 9.536], [9.696, 8.955, 5.841], [5.466, 2.448, 5.926], [0.969, 9.52, 10.164], [1.489, 5.438, 7.641], [0.429, 1.369, 1.066], [8.314, 4.373, 8.617], [3.296, 8.897, 9.836], [0.106, 0.262, 0.244], [7.636, 10.225, 0.932], [1.194, 4.07, 1.77], [7.159, 8.9, 0.895], [9.304, 5.282, 2.271], [1.823, 1.677, 1.39], [2.327, 9.699, 0.101], [8.632, 2.204, 4.879], [6.912, 9.777, 3.801], [0.013, 4.619, 1.387], [0.266, 7.463, 3.289], [4.688, 3.228, 0.212], [5.027, 1.879, 0.742], [9.54, 6.623, 8.205], [9.75, 4.253, 8.486], [6.222, 3.169, 7.097], [6.462, 7.64, 2.604], [7.741, 8.152, 2.061], [0.852, 8.742, 6.25], [6.287, 0.877, 3.303], [8.307, 1.835, 9.096], [9.608, 2.176, 3.924], [5.558, 6.722, 2.029], [7.901, 2.831, 1.486], [8.429, 5.974, 4.882], [3.67, 7.682, 3.422]], "H": [[10.045, 4.575, 0.326], [4.642, 8.833, 2.093], [9.086, 8.059, 6.045], [3.738, 7.387, 4.484], [2.724, 1.009, 8.692], [2.079, 6.264, 8.047], [6.75, 8.554, 9.12], [5.7, 7.644, 10.181], [5.901, 8.052, 4.654], [9.877, 3.484, 5.967], [3.753, 9.098, 7.06], [7.168, 9.907, 4.849], [1.486, 5.634, 6.559], [1.104, 8.091, 7.078], [9.931, 7.592, 7.993], [0.62, 8.673, 9.59], [7.916, 6.51, 4.059], [3.198, 5.393, 4.791], [3.035, 7.964, 9.352], [4.549, 9.484, 5.545], [3.261, 4.804, 0.253], [5.876, 4.669, 4.112]], "O": [[8.905, 9.509, 8.451], [7.434, 0.503, 6.822], [7.516, 6.353, 0.029], [6.33, 6.03, 7.97], [3.966, 4.768, 8.077]], "Si": [[9.033, 0.027, 6.99], [2.551, 3.907, 7.995], [3.81, 2.944, 5.099], [6.859, 1.584, 7.963], [9.401, 7.097, 1.649], [9.846, 9.072, 3.984], [4.266, 1.236, 6.892], [1.858, 8.257, 3.321], [1.324, 1.753, 5.989], [6.404, 5.494, 0.921], [6.729, 2.27, 4.532], [5.556, 4.56, 8.238], [1.894, 1.355, 3.257], [7.852, 6.092, 8.709], [4.485, 0.506, 3.029], [0.012, 2.509, 8.719], [8.745, 0.239, 9.747], [10.031, 5.821, 3.921], [7.892, 3.856, 6.834], [4.832, 9.833, 9.918], [7.608, 3.269, 9.96], [7.669, 4.393, 2.431], [6.654, 1.48, 1.565], [9.285, 1.803, 2.144], [1.328, 4.111, 3.72], [3.56, 4.915, 2.49], [2.022, 9.888, 5.522]]}}, "structure_relaxed_by_dft": {"cubic_cell_side_angstrom": 10.271, "positions_angstrom": {"C": [[0.761, 2.409, 4.273], [3.486, 1.623, 3.951], [2.776, 0.791, 0.594], [3.749, 9.771, 6.259], [2.033, 3.198, 0.849], [8.489, 0.216, 2.039], [3.092, 4.466, 4.24], [9.177, 2.672, 6.215], [5.128, 1.051, 8.612], [4.396, 2.064, 9.545], [1.343, 9.88, 3.633], [2.8, 2.563, 6.709], [6.839, 4.179, 4.174], [4.274, 6.569, 2.558], [10.042, 1.615, 6.999], [6.264, 8.603, 10.009], [4.593, 8.902, 3.214], [8.284, 9.362, 2.945], [0.09, 5.479, 8.175], [5.814, 4.124, 10.034], [6.025, 8.556, 3.653], [4.206, 0.687, 1.16], [1.896, 2.846, 9.528], [3.446, 3.936, 0.876], [7.753, 4.841, 5.233], [2.907, 1.655, 9.554], [9.686, 8.943, 5.822], [5.442, 2.446, 5.925], [0.965, 9.491, 10.146], [1.499, 5.457, 7.687], [0.415, 1.364, 1.015], [8.302, 4.372, 8.599], [3.312, 8.869, 9.879], [0.102, 0.237, 0.217], [7.59, 0.005, 0.913], [1.136, 4.049, 1.767], [7.186, 8.929, 0.844], [9.276, 5.289, 2.3], [1.809, 1.674, 1.387], [2.332, 9.667, 0.133], [8.636, 2.197, 4.868], [6.98, 9.785, 3.763], [10.244, 4.628, 1.383], [0.316, 7.422, 3.263], [4.656, 3.25, 0.212], [5.015, 1.891, 0.743], [9.555, 6.638, 8.294], [9.758, 4.256, 8.487], [6.192, 3.187, 7.101], [6.494, 7.647, 2.547], [7.794, 8.183, 1.979], [0.836, 8.707, 6.23], [6.31, 0.886, 3.302], [8.268, 1.841, 9.08], [9.604, 2.188, 3.899], [5.549, 6.784, 1.973], [7.891, 2.895, 1.458], [8.416, 5.973, 4.848], [3.714, 7.677, 3.461]], "H": [[9.991, 4.608, 0.32], [4.654, 8.856, 2.119], [9.041, 8.065, 6.033], [3.733, 7.398, 4.533], [2.705, 1.006, 8.702], [2.096, 6.268, 8.125], [6.796, 8.624, 9.042], [5.765, 7.645, 10.084], [6.006, 8.026, 4.62], [9.894, 3.482, 5.962], [3.7, 9.071, 7.107], [7.248, 9.907, 4.812], [1.51, 5.671, 6.603], [1.059, 8.057, 7.069], [9.94, 7.616, 8.082], [0.641, 8.668, 9.522], [7.872, 6.452, 4.0], [3.135, 5.392, 4.828], [3.048, 7.933, 9.389], [4.547, 9.422, 5.599], [3.22, 4.847, 0.296], [5.845, 4.659, 4.135]], "O": [[8.867, 9.508, 8.436], [7.396, 0.5, 6.796], [7.539, 6.311, 0.079], [6.335, 6.054, 8.006], [3.957, 4.776, 8.042]], "Si": [[9.001, 0.027, 6.966], [2.543, 3.904, 8.007], [3.783, 2.951, 5.121], [6.817, 1.589, 7.94], [9.408, 7.071, 1.653], [9.887, 9.041, 3.945], [4.243, 1.219, 6.901], [1.905, 8.218, 3.241], [1.311, 1.732, 5.977], [6.374, 5.483, 0.945], [6.724, 2.264, 4.549], [5.544, 4.576, 8.24], [1.884, 1.339, 3.258], [7.858, 6.098, 8.747], [4.502, 0.503, 3.057], [10.268, 2.507, 8.722], [8.722, 0.247, 9.726], [10.045, 5.808, 3.963], [7.888, 3.839, 6.837], [4.847, 9.833, 9.91], [7.575, 3.292, 9.942], [7.63, 4.411, 2.464], [6.65, 1.518, 1.552], [9.266, 1.867, 2.097], [1.322, 4.09, 3.716], [3.769, 4.85, 2.567], [2.03, 9.862, 5.498]]}}, "run_times": ["melt and quenches on learned NEPs in LAMMPS, and an anneal on PET-MAD-S 1.6, 6 runs (113 to 117 atoms): 3,181 to 3,476 s each on 4 vCPUs (Intel Xeon).", "r²SCAN+rVV10 relaxation in VASP, 6 runs (113 to 117 atoms): 297 to 1,276 s each on 16 vCPUs (AMD EPYC).", "r²SCAN response to a field in VASP, 4 runs (113 to 117 atoms): 1,336 to 4,397 s each on 16 vCPUs (AMD EPYC, Intel Xeon).", "r²SCAN+rVV10 force constants in VASP, 4 runs (113 to 117 atoms): 323 to 657 s each on 16 vCPUs (AMD EPYC, Intel Xeon).", "r²SCAN+rVV10 elastic constants in VASP, 6 runs (113 to 117 atoms): 561 to 1,703 s each on 16 vCPUs (AMD EPYC, Intel Xeon).", "HSE06 levels in VASP, 4 runs (113 to 117 atoms): 97 to 587 s each on 16 vCPUs (AMD EPYC).", "r²SCAN optical spectrum in VASP, 4 runs (113 to 117 atoms): 320 to 460 s each on 16 vCPUs (AMD EPYC)."]}